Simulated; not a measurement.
{"formula": "Pd7Pt2Bi2", "space_group": "Imm2", "property": "plasma frequency and Fermi velocity", "method": {"name": "r²SCAN", "program": "The DFT code and BoltzTraP2 26.3.1", "known_error": "In our tests on 28 metals, its plasma frequencies missed the measured ones by 13% in the median and were mostly too high, most of all in the magnets Fe and FeSn, at 1.7 and 2.6 times the measured."}, "notes": ["BoltzTraP2 interpolated the bands from 3449 irreducible k-points. The sums over the Fermi surface are at 300 K, without spin–orbit coupling. The plasma frequency is Drude's, unscreened. All electrons are taken to have one mean free path λ, which isn't calculated. Correlations that make electrons heavier are left out."], "structure": {"cell": {"a": 4.084, "b": 11.652, "c": 8.004}, "sites": [["Pd", "2a", 0, 0, 0], ["Pd", "4d", 0, 0.1677, 0.2434], ["Pd", "4d", 0, 0.3391, 0.4931], ["Pd", "4d", 0, 0.3404, 0.9952], ["Pt", "2a", 0, 0, 0.4842], ["Pt", "2b", 0, 0.5, 0.7433], ["Bi", "4d", 0, 0.16, 0.7439]], "relaxed_in": "r²SCAN", "starting_structure": "a calculated one from the Alexandria database"}, "values": {"plasma_frequency_eV": 3.44, "rms_fermi_velocity_1e5_m_per_s": 3.27, "resistivity_times_mean_free_path_1e-16_ohm_m2": 15.3, "lowest_plasma_frequency_eV": 3.15, "highest_plasma_frequency_eV": 3.7, "resistivity_times_mean_free_path_along_best_axis_1e-16_ohm_m2": 13.3, "resistivity_times_mean_free_path_along_worst_axis_1e-16_ohm_m2": 17.7}, "ground_state": {"method": "r²SCAN", "program": "dft", "energy_above_hull_meV_per_atom": 22, "magnetic_order": "none"}, "notes_on_the_results": {"notes": ["The plasma frequency is 3.70 eV along a, 3.45 along c and 3.15 along b, with a root mean square of 3.44. On their own k-mesh, these sums have 0.73 states per eV and atom at the Fermi level.", "The resistivity times λ is 13.3 × 10⁻¹⁶ Ω m² along a, 15.5 along c and 17.7 along b, with a harmonic mean of 15.3."]}, "run_times": {"this_property": ["r²SCAN single point with band energies, 13 runs (11 atoms, 288 k-points): from 15 s (bands at 76 k-points) to 83 s (bands at 862 k-points) on 16 vCPUs, summing to 11 min.", "BoltzTraP2, band interpolation and Boltzmann transport, 4 runs (11 atoms, 7 bands): from 4 s (76 irreducible k-points) to 10 s (1,272 irreducible k-points) on 4 vCPUs (Intel Xeon), summing to 25 s.", "BoltzTraP2, band interpolation and Boltzmann transport (11 atoms, 7 bands, 3,449 irreducible k-points): 45 s on 32 vCPUs (AMD EPYC).", "Together these used 3.3 vCPU-hours."]}}